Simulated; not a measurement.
{"material": "amorphous Hf₀.₉B₀.₁O₁.₉₅ on GaN", "family": "amorphous insulators on GaN and silicon carbide", "design": {"channel": "GaN", "host": "Hf", "guest": "B", "share": 0.1, "nitrogen": 0}, "what": "one periodic stack of amorphous Hf₀.₉B₀.₁O₁.₉₅ and GaN(0001), with two interfaces", "formula": "Ga120Hf33B4H18N120O81", "method": "Quenched from the melt with the learned potential PET-MAD, and partly relaxed in r²SCAN with the channel's inner planes held. The barriers use this stack's line-up, HSE06 edges for the channel, and dielectric-dependent PBE0 edges for the vibrating glass. The channel is two mirrored halves, whose backs are capped with hydrogen and face each other across a gap.", "check_against_measurements": {"summary": "Barriers for holes were compared with 18 photoemission values from three groups, mostly of simple oxides on GaN. A change of insulator within one group's values was 0.63 eV off, against 1.03 eV for predicting no change, but among the metal oxides alone it was hardly better than predicting no change. Barriers for electrons failed the same check (1.6 eV off, no better than no change), and oxynitrides, the interface's own dipole and the other properties are unchecked.", "properties": {"barrier for holes": {"bar": "missed, with an error in a change of 0.63 eV, where 0.5 was allowed and predicting no change gives 1.03", "least_change_taken_as_resolved": "0.65 eV"}}, "failed": {"barrier for electrons": "an error in a change of 1.63 eV, against a bar of 0.50 and 1.60 for predicting no change"}}, "known_limit": "Against 12 measured cases on GaN and SiC, ten of this method's conduction edges were within about 0.8 eV, as often high as low. MgO's was about 3 eV too low, and that of an oxide of Al and Ti 1.5 eV too high. So a change in the barrier for electrons between insulators was no better than predicting none.", "caveats": ["By our own rule, a cell is partly crystallised if its cations' strongest Bragg peak is over half a perfect crystal's. Glassy ones have 0.15 to 0.4 of it, and some lie between.", "The hybrid's gaps of these glasses can miss those of real films by about 2 eV either way. Silica's is 9.9 eV against a measured 8.9 (Afanas'ev and Stesmans, 2000), and MgO's barriers on GaN are 2.3 eV for holes and 0.1 for electrons, against a measured 1.2 and 2.8 (Supardan and colleagues, 2019)."], "against_photoemission": "This very pair wasn't compared. In the check's HfO₂ on GaN, the barrier for holes is 0.31 eV above the median of 2 series of measurements (whose values span 1.3 eV). This design may miss by another amount.", "quench_ps": 13.8, "partly_crystallised": false, "strongest_bragg_peak_of_the_cations": 0.24, "barriers_ev": {"electrons": 2.002, "holes": 1.116}, "r2scan_gap_at_one_k_point_ev": 2.43, "largest_force_left_ev_angstrom": 0.092, "structure_from_learned_potential": {"lattice_angstrom": [[9.567, 5.524, 0.0], [-9.567, 5.524, 0.0], [0.0, 0.0, 44.388]], "sites_fractional": [["Ga", 0.0022, 0.497, 0.6293], ["Ga", 0.1682, 0.8323, 0.632], ["Ga", 0.9994, 0.996, 0.6317], ["Ga", 0.162, 0.3272, 0.6298], ["Ga", 0.3293, 0.661, 0.6332], ["Ga", 0.3352, 0.1662, 0.632], ["Ga", 0.4948, 0.4972, 0.6287], ["Ga", 0.6669, 0.8289, 0.6322], ["Ga", 0.4971, 0.9991, 0.6367], ["Ga", 0.6691, 0.3303, 0.6307], ["Ga", 0.8332, 0.6599, 0.6315], ["Ga", 0.8302, 0.1606, 0.6326], ["N", 0.1675, 0.667, 0.6169], ["N", 0.3349, 0.9993, 0.6183], ["N", 0.1667, 0.1615, 0.6174], ["N", 0.3262, 0.4967, 0.6163], ["N", 0.4984, 0.8321, 0.6205], ["N", 0.5017, 0.3314, 0.6173], ["N", 0.6687, 0.6641, 0.6167], ["N", 0.8335, 0.9954, 0.6173], ["N", 0.6619, 0.1592, 0.6184], ["N", 0.8339, 0.496, 0.6166], ["N", 0.9993, 0.829, 0.6182], ["N", 0.9947, 0.3259, 0.6165], ["Ga", 0.1673, 0.6672, 0.5733], ["Ga", 0.3344, 1.0, 0.5742], ["Ga", 0.1668, 0.1657, 0.5734], ["Ga", 0.332, 0.5002, 0.5729], ["Ga", 0.4998, 0.8339, 0.575], ["Ga", 0.5002, 0.3327, 0.5733], ["Ga", 0.6677, 0.6672, 0.5732], ["Ga", 0.8335, 0.9995, 0.5737], ["Ga", 0.6656, 0.1645, 0.5742], ["Ga", 0.8332, 0.4996, 0.573], ["Ga", 0.0001, 0.8328, 0.5738], ["Ga", 0.9988, 0.3317, 0.573], ["N", 0.0, 0.5, 0.5592], ["N", 0.1667, 0.8333, 0.5592], ["N", 0.0, 0.0, 0.5592], ["N", 0.1667, 0.3333, 0.5592], ["N", 0.3333, 0.6667, 0.5592], ["N", 0.3333, 0.1667, 0.5592], ["N", 0.5, 0.5, 0.5592], ["N", 0.6667, 0.8333, 0.5592], ["N", 0.5, 0.0, 0.5592], ["N", 0.6667, 0.3333, 0.5592], ["N", 0.8333, 0.6667, 0.5592], ["N", 0.8333, 0.1667, 0.5592], ["Ga", 0.0, 0.5, 0.5151], ["Ga", 0.1667, 0.8333, 0.5151], ["Ga", 0.0, 0.0, 0.5151], ["Ga", 0.1667, 0.3333, 0.5151], ["Ga", 0.3333, 0.6667, 0.5151], ["Ga", 0.3333, 0.1667, 0.5151], ["Ga", 0.5, 0.5, 0.5151], ["Ga", 0.6667, 0.8333, 0.5151], ["Ga", 0.5, 0.0, 0.5151], ["Ga", 0.6667, 0.3333, 0.5151], ["Ga", 0.8333, 0.6667, 0.5151], ["Ga", 0.8333, 0.1667, 0.5151], ["N", 0.1667, 0.6667, 0.5007], ["N", 0.3333, 1.0, 0.5007], ["N", 0.1667, 0.1667, 0.5007], ["N", 0.3333, 0.5, 0.5007], ["N", 0.5, 0.8333, 0.5007], ["N", 0.5, 0.3333, 0.5007], ["N", 0.6667, 0.6667, 0.5007], ["N", 0.8333, 1.0, 0.5007], ["N", 0.6667, 0.1667, 0.5007], ["N", 0.8333, 0.5, 0.5007], ["N", 0.0, 0.8333, 0.5007], ["N", 1.0, 0.3333, 0.5007], ["Ga", 0.1667, 0.6667, 0.4566], ["Ga", 0.3333, 1.0, 0.4566], ["Ga", 0.1667, 0.1667, 0.4566], ["Ga", 0.3333, 0.5, 0.4566], ["Ga", 0.5, 0.8333, 0.4566], ["Ga", 0.5, 0.3333, 0.4566], ["Ga", 0.6667, 0.6667, 0.4566], ["Ga", 0.8333, 1.0, 0.4566], ["Ga", 0.6667, 0.1667, 0.4566], ["Ga", 0.8333, 0.5, 0.4566], ["Ga", 0.0, 0.8333, 0.4566], ["Ga", 1.0, 0.3333, 0.4566], ["N", 0.0, 0.5, 0.4421], ["N", 0.1667, 0.8333, 0.4421], ["N", 0.0, 0.0, 0.4421], ["N", 0.1667, 0.3333, 0.4421], ["N", 0.3333, 0.6667, 0.4421], ["N", 0.3333, 0.1667, 0.4421], ["N", 0.5, 0.5, 0.4421], ["N", 0.6667, 0.8333, 0.4421], ["N", 0.5, 0.0, 0.4421], ["N", 0.6667, 0.3333, 0.4421], ["N", 0.8333, 0.6667, 0.4421], ["N", 0.8333, 0.1667, 0.4421], ["Ga", 0.0, 0.5, 0.3981], ["Ga", 0.1667, 0.8333, 0.3981], ["Ga", 0.0, 0.0, 0.3981], ["Ga", 0.1667, 0.3333, 0.3981], ["Ga", 0.3333, 0.6667, 0.3981], ["Ga", 0.3333, 0.1667, 0.3981], ["Ga", 0.5, 0.5, 0.3981], ["Ga", 0.6667, 0.8333, 0.3981], ["Ga", 0.5, 0.0, 0.3981], ["Ga", 0.6667, 0.3333, 0.3981], ["Ga", 0.8333, 0.6667, 0.3981], ["Ga", 0.8333, 0.1667, 0.3981], ["N", 0.1667, 0.6667, 0.3836], ["N", 0.3333, 1.0, 0.3836], ["N", 0.1667, 0.1667, 0.3836], ["N", 0.3333, 0.5, 0.3836], ["N", 0.5, 0.8333, 0.3836], ["N", 0.5, 0.3333, 0.3836], ["N", 0.6667, 0.6667, 0.3836], ["N", 0.8333, 1.0, 0.3836], ["N", 0.6667, 0.1667, 0.3836], ["N", 0.8333, 0.5, 0.3836], ["N", 0.0, 0.8333, 0.3836], ["N", 1.0, 0.3333, 0.3836], ["H", 0.3333, 1.0, 0.3607], ["H", 0.1667, 0.1667, 0.3607], ["H", 0.3333, 0.5, 0.3607], ["H", 0.5, 0.8333, 0.3607], ["H", 0.6667, 0.6667, 0.3607], ["H", 0.6667, 0.1667, 0.3607], ["H", 0.8333, 0.5, 0.3607], ["H", 0.0, 0.8333, 0.3607], ["H", 1.0, 0.3333, 0.3607], ["Ga", 0.0045, 0.5083, 0.9989], ["Ga", 0.1666, 0.8364, 0.0017], ["Ga", 0.9948, 0.0062, 0.0022], ["Ga", 0.1661, 0.3354, 0.0012], ["Ga", 0.3322, 0.6676, 0.9991], ["Ga", 0.3277, 0.165, 0.0019], ["Ga", 0.5004, 0.5039, 0.0006], ["Ga", 0.6676, 0.8424, 0.0], ["Ga", 0.4984, 0.004, 0.9994], ["Ga", 0.6666, 0.3388, 0.998], ["Ga", 0.8344, 0.6732, 0.9982], ["Ga", 0.8328, 0.1748, 0.0026], ["N", 0.1672, 0.6699, 0.0148], ["N", 0.3319, 0.0013, 0.0159], ["N", 0.1633, 0.1688, 0.0158], ["N", 0.3339, 0.5013, 0.0148], ["N", 0.4979, 0.8363, 0.0135], ["N", 0.4987, 0.3334, 0.0136], ["N", 0.6694, 0.6747, 0.0136], ["N", 0.8314, 0.0075, 0.0168], ["N", 0.6651, 0.1727, 0.0139], ["N", 0.8345, 0.506, 0.0131], ["N", 0.998, 0.8387, 0.0136], ["N", 0.0006, 0.3403, 0.0144], ["Ga", 0.1669, 0.6665, 0.0585], ["Ga", 0.3334, 1.0, 0.059], ["Ga", 0.1664, 0.167, 0.0592], ["Ga", 0.3337, 0.5004, 0.0585], ["Ga", 0.4995, 0.8336, 0.0578], ["Ga", 0.5004, 0.3333, 0.0581], ["Ga", 0.6677, 0.6683, 0.058], ["Ga", 0.8329, 0.0006, 0.0596], ["Ga", 0.6659, 0.1675, 0.0583], ["Ga", 0.8337, 0.5008, 0.0576], ["Ga", 0.9994, 0.8336, 0.0583], ["Ga", 0.0004, 0.3346, 0.0586], ["N", 0.0, 0.5, 0.0729], ["N", 0.1667, 0.8333, 0.0729], ["N", 0.0, 0.0, 0.0729], ["N", 0.1667, 0.3333, 0.0729], ["N", 0.3333, 0.6667, 0.0729], ["N", 0.3333, 0.1667, 0.0729], ["N", 0.5, 0.5, 0.0729], ["N", 0.6667, 0.8333, 0.0729], ["N", 0.5, 0.0, 0.0729], ["N", 0.6667, 0.3333, 0.0729], ["N", 0.8333, 0.6667, 0.0729], ["N", 0.8333, 0.1667, 0.0729], ["Ga", 0.0, 0.5, 0.117], ["Ga", 0.1667, 0.8333, 0.117], ["Ga", 0.0, 0.0, 0.117], ["Ga", 0.1667, 0.3333, 0.117], ["Ga", 0.3333, 0.6667, 0.117], ["Ga", 0.3333, 0.1667, 0.117], ["Ga", 0.5, 0.5, 0.117], ["Ga", 0.6667, 0.8333, 0.117], ["Ga", 0.5, 0.0, 0.117], ["Ga", 0.6667, 0.3333, 0.117], ["Ga", 0.8333, 0.6667, 0.117], ["Ga", 0.8333, 0.1667, 0.117], ["N", 0.1667, 0.6667, 0.1314], ["N", 0.3333, 1.0, 0.1314], ["N", 0.1667, 0.1667, 0.1314], ["N", 0.3333, 0.5, 0.1314], ["N", 0.5, 0.8333, 0.1314], ["N", 0.5, 0.3333, 0.1314], ["N", 0.6667, 0.6667, 0.1314], ["N", 0.8333, 1.0, 0.1314], ["N", 0.6667, 0.1667, 0.1314], ["N", 0.8333, 0.5, 0.1314], ["N", 0.0, 0.8333, 0.1314], ["N", 1.0, 0.3333, 0.1314], ["Ga", 0.1667, 0.6667, 0.1755], ["Ga", 0.3333, 1.0, 0.1755], ["Ga", 0.1667, 0.1667, 0.1755], ["Ga", 0.3333, 0.5, 0.1755], ["Ga", 0.5, 0.8333, 0.1755], ["Ga", 0.5, 0.3333, 0.1755], ["Ga", 0.6667, 0.6667, 0.1755], ["Ga", 0.8333, 1.0, 0.1755], ["Ga", 0.6667, 0.1667, 0.1755], ["Ga", 0.8333, 0.5, 0.1755], ["Ga", 0.0, 0.8333, 0.1755], ["Ga", 1.0, 0.3333, 0.1755], ["N", 0.0, 0.5, 0.19], ["N", 0.1667, 0.8333, 0.19], ["N", 0.0, 0.0, 0.19], ["N", 0.1667, 0.3333, 0.19], ["N", 0.3333, 0.6667, 0.19], ["N", 0.3333, 0.1667, 0.19], ["N", 0.5, 0.5, 0.19], ["N", 0.6667, 0.8333, 0.19], ["N", 0.5, 0.0, 0.19], ["N", 0.6667, 0.3333, 0.19], ["N", 0.8333, 0.6667, 0.19], ["N", 0.8333, 0.1667, 0.19], ["Ga", 0.0, 0.5, 0.234], ["Ga", 0.1667, 0.8333, 0.234], ["Ga", 0.0, 0.0, 0.234], ["Ga", 0.1667, 0.3333, 0.234], ["Ga", 0.3333, 0.6667, 0.234], ["Ga", 0.3333, 0.1667, 0.234], ["Ga", 0.5, 0.5, 0.234], ["Ga", 0.6667, 0.8333, 0.234], ["Ga", 0.5, 0.0, 0.234], ["Ga", 0.6667, 0.3333, 0.234], ["Ga", 0.8333, 0.6667, 0.234], ["Ga", 0.8333, 0.1667, 0.234], ["N", 0.1667, 0.6667, 0.2485], ["N", 0.3333, 1.0, 0.2485], ["N", 0.1667, 0.1667, 0.2485], ["N", 0.3333, 0.5, 0.2485], ["N", 0.5, 0.8333, 0.2485], ["N", 0.5, 0.3333, 0.2485], ["N", 0.6667, 0.6667, 0.2485], ["N", 0.8333, 1.0, 0.2485], ["N", 0.6667, 0.1667, 0.2485], ["N", 0.8333, 0.5, 0.2485], ["N", 0.0, 0.8333, 0.2485], ["N", 1.0, 0.3333, 0.2485], ["H", 0.3333, 1.0, 0.2714], ["H", 0.1667, 0.1667, 0.2714], ["H", 0.3333, 0.5, 0.2714], ["H", 0.5, 0.8333, 0.2714], ["H", 0.6667, 0.6667, 0.2714], ["H", 0.6667, 0.1667, 0.2714], ["H", 0.8333, 0.5, 0.2714], ["H", 0.0, 0.8333, 0.2714], ["H", 1.0, 0.3333, 0.2714], ["O", 0.7061, 0.9134, 0.961], ["O", 0.8452, 0.9169, 0.7913], ["O", 0.2134, 0.8528, 0.7379], ["Hf", 0.027, 0.8322, 0.7032], ["B", 0.3811, 0.2866, 0.9082], ["Hf", 0.0193, 0.734, 0.9259], ["O", 0.9602, 0.3792, 0.7213], ["O", 0.4661, 0.8551, 0.735], ["Hf", 0.5634, 0.4321, 0.8167], ["O", 0.0058, 0.149, 0.7237], ["O", 0.2335, 0.8152, 0.9072], ["O", 0.3136, 0.5796, 0.8936], ["Hf", 0.6056, 0.9945, 0.7657], ["Hf", 0.1154, 0.4677, 0.815], ["O", 0.113, 0.0734, 0.7825], ["O", 0.6407, 0.1888, 0.7344], ["O", 0.688, 0.3217, 0.6727], ["Hf", 0.9419, 0.238, 0.871], ["O", 0.4704, 0.1511, 0.8408], ["O", 0.7819, 0.8568, 0.9025], ["O", 0.1312, 0.0115, 0.7249], ["O", 0.0665, 0.9375, 0.9198], ["O", 0.5905, 0.6275, 0.8289], ["O", 0.3459, 0.4935, 0.7737], ["Hf", 0.8891, 0.5608, 0.8582], ["O", 0.5819, 0.7927, 0.7813], ["O", 0.0189, 0.1348, 0.8971], ["B", 0.6591, 0.7557, 0.8919], ["Hf", 0.8577, 0.4648, 0.7006], ["Hf", 0.2626, 0.033, 0.7616], ["O", 0.4857, 0.5235, 0.6682], ["O", 0.8089, 0.1194, 0.6727], ["O", 0.8314, 0.6359, 0.6741], ["Hf", 0.8571, 0.3523, 0.9326], ["O", 0.8324, 0.1655, 0.9575], ["O", 0.2747, 0.1254, 0.9616], ["Hf", 0.1392, 0.1525, 0.9335], ["Hf", 0.1981, 0.1923, 0.7009], ["Hf", 0.3192, 0.812, 0.7028], ["O", 0.8004, 0.1591, 0.7791], ["O", 0.6995, 0.3665, 0.9558], ["O", 0.5367, 0.5111, 0.9605], ["Hf", 0.4223, 0.566, 0.86], ["O", 0.9474, 0.7687, 0.7684], ["B", 0.827, 0.0332, 0.9577], ["O", 0.9739, 0.4623, 0.7841], ["O", 0.7556, 0.24, 0.891], ["O", 0.8273, 0.5018, 0.7447], ["O", 0.1575, 0.3166, 0.9597], ["O", 0.6265, 0.5456, 0.776], ["O", 0.348, 0.1856, 0.6739], ["O", 0.1653, 0.831, 0.9601], ["O", 0.0206, 0.6545, 0.7146], ["Hf", 0.1436, 0.4559, 0.7001], ["O", 0.1179, 0.3168, 0.8462], ["O", 0.4432, 0.0322, 0.7753], ["O", 0.9716, 0.4368, 0.8488], ["Hf", 0.9531, 0.1141, 0.7672], ["O", 0.9579, 0.0397, 0.9609], ["O", 0.6821, 0.425, 0.855], ["O", 0.8289, 0.7928, 0.7187], ["O", 0.4659, 0.003, 0.6799], ["O", 0.3036, 0.1449, 0.9048], ["Hf", 0.2199, 0.4879, 0.9301], ["O", 0.0884, 0.2875, 0.792], ["Hf", 0.0006, 0.8694, 0.8109], ["Hf", 0.6883, 0.8605, 0.8291], ["Hf", 0.5251, 0.2118, 0.7017], ["Hf", 0.6442, 0.6215, 0.6936], ["O", 0.8285, 0.0502, 0.8508], ["O", 0.8477, 0.8233, 0.8427], ["O", 0.7549, 0.9661, 0.7405], ["O", 0.3168, 0.6347, 0.9592], ["O", 0.1043, 0.0435, 0.8422], ["Hf", 0.2089, 0.2291, 0.8196], ["Hf", 0.4463, 0.4171, 0.7493], ["O", 0.6067, 0.6165, 0.8987], ["O", 0.296, 0.6539, 0.6746], ["O", 0.1442, 0.3067, 0.6711], ["O", 0.3188, 0.8424, 0.8563], ["Hf", 0.7782, 0.3295, 0.7682], ["O", 0.592, 0.4238, 0.713], ["O", 0.5253, 0.3422, 0.9064], ["O", 0.5739, 0.9614, 0.8142], ["O", 0.2126, 0.6709, 0.7872], ["O", 0.4447, 0.0147, 0.8951], ["O", 0.9609, 0.6715, 0.8214], ["O", 0.6892, 0.8174, 0.6735], ["O", 0.3087, 0.3516, 0.9154], ["Hf", 0.3217, 0.9961, 0.9356], ["O", 0.311, 0.5871, 0.829], ["O", 0.0145, 0.5064, 0.9566], ["O", 0.6641, 0.3395, 0.7983], ["O", 0.5834, 0.7834, 0.8701], ["O", 0.0082, 0.4835, 0.6703], ["Hf", 0.5745, 0.2238, 0.878], ["O", 0.237, 0.6183, 0.7295], ["Hf", 0.3714, 0.6726, 0.7653], ["Hf", 0.3975, 0.9708, 0.821], ["Hf", 0.0376, 0.6486, 0.7614], ["O", 0.023, 0.371, 0.9089], ["O", 0.5527, 0.6362, 0.7316], ["Hf", 0.8334, 0.9929, 0.6981], ["O", 0.8594, 0.5212, 0.9091], ["O", 0.2087, 0.9233, 0.8023], ["O", 0.3853, 0.2866, 0.79], ["O", 0.8482, 0.6775, 0.9547], ["O", 0.974, 0.7488, 0.8816], ["O", 0.3752, 0.2049, 0.7327], ["O", 0.277, 0.3787, 0.7204], ["B", 0.332, 0.8839, 0.8848], ["Hf", 0.7292, 0.747, 0.7605], ["O", 0.3872, 0.3703, 0.8451], ["Hf", 0.6699, 0.5255, 0.9322], ["Hf", 0.9594, 0.9382, 0.8792], ["O", 0.1752, 0.8447, 0.6739], ["O", 0.4781, 0.0293, 0.9596], ["O", 0.005, 0.9912, 0.6747]]}, "structure_after_r2scan": {"lattice_angstrom": [[9.567, 5.524, 0.0], [-9.567, 5.524, 0.0], [0.0, 0.0, 44.388]], "sites_fractional": [["Ga", 0.0034, 0.4961, 0.6296], ["Ga", 0.1695, 0.8328, 0.6322], ["Ga", 0.0012, 0.9958, 0.6321], ["Ga", 0.1629, 0.3266, 0.6301], ["Ga", 0.33, 0.6603, 0.6335], ["Ga", 0.3371, 0.1662, 0.6319], ["Ga", 0.496, 0.4972, 0.629], ["Ga", 0.6689, 0.8288, 0.6324], ["Ga", 0.498, 0.9987, 0.6364], ["Ga", 0.6706, 0.3302, 0.6307], ["Ga", 0.8344, 0.6594, 0.6314], ["Ga", 0.8312, 0.1605, 0.6328], ["N", 0.1684, 0.6669, 0.6173], ["N", 0.3361, 0.9992, 0.6181], ["N", 0.1681, 0.1613, 0.6175], ["N", 0.3273, 0.4964, 0.6165], ["N", 0.4996, 0.8313, 0.6206], ["N", 0.5033, 0.3319, 0.6173], ["N", 0.6698, 0.6639, 0.6168], ["N", 0.8352, 0.9955, 0.6175], ["N", 0.6633, 0.1589, 0.6184], ["N", 0.8357, 0.4958, 0.6167], ["N", 0.0003, 0.8289, 0.6183], ["N", 0.996, 0.3254, 0.6166], ["Ga", 0.1674, 0.6673, 0.5736], ["Ga", 0.3345, 0.0, 0.5742], ["Ga", 0.1669, 0.1657, 0.5735], ["Ga", 0.332, 0.5002, 0.5731], ["Ga", 0.4998, 0.8337, 0.5751], ["Ga", 0.5005, 0.3329, 0.5734], ["Ga", 0.6678, 0.6672, 0.5733], ["Ga", 0.8338, 0.9996, 0.5739], ["Ga", 0.6657, 0.1645, 0.5742], ["Ga", 0.8335, 0.4996, 0.5731], ["Ga", 0.0002, 0.8329, 0.5739], ["Ga", 0.9989, 0.3316, 0.5732], ["N", 0.0, 0.5, 0.5592], ["N", 0.1667, 0.8333, 0.5592], ["N", 0.0, 0.0, 0.5592], ["N", 0.1667, 0.3333, 0.5592], ["N", 0.3333, 0.6667, 0.5592], ["N", 0.3333, 0.1667, 0.5592], ["N", 0.5, 0.5, 0.5592], ["N", 0.6667, 0.8333, 0.5592], ["N", 0.5, 0.0, 0.5592], ["N", 0.6667, 0.3333, 0.5592], ["N", 0.8333, 0.6667, 0.5592], ["N", 0.8333, 0.1667, 0.5592], ["Ga", 0.0, 0.5, 0.5151], ["Ga", 0.1667, 0.8333, 0.5151], ["Ga", 0.0, 0.0, 0.5151], ["Ga", 0.1667, 0.3333, 0.5151], ["Ga", 0.3333, 0.6667, 0.5151], ["Ga", 0.3333, 0.1667, 0.5151], ["Ga", 0.5, 0.5, 0.5151], ["Ga", 0.6667, 0.8333, 0.5151], ["Ga", 0.5, 0.0, 0.5151], ["Ga", 0.6667, 0.3333, 0.5151], ["Ga", 0.8333, 0.6667, 0.5151], ["Ga", 0.8333, 0.1667, 0.5151], ["N", 0.1667, 0.6667, 0.5007], ["N", 0.3333, 1.0, 0.5007], ["N", 0.1667, 0.1667, 0.5007], ["N", 0.3333, 0.5, 0.5007], ["N", 0.5, 0.8333, 0.5007], ["N", 0.5, 0.3333, 0.5007], ["N", 0.6667, 0.6667, 0.5007], ["N", 0.8333, 1.0, 0.5007], ["N", 0.6667, 0.1667, 0.5007], ["N", 0.8333, 0.5, 0.5007], ["N", 0.0, 0.8333, 0.5007], ["N", 1.0, 0.3333, 0.5007], ["Ga", 0.1667, 0.6667, 0.4566], ["Ga", 0.3333, 1.0, 0.4566], ["Ga", 0.1667, 0.1667, 0.4566], ["Ga", 0.3333, 0.5, 0.4566], ["Ga", 0.5, 0.8333, 0.4566], ["Ga", 0.5, 0.3333, 0.4566], ["Ga", 0.6667, 0.6667, 0.4566], ["Ga", 0.8333, 1.0, 0.4566], ["Ga", 0.6667, 0.1667, 0.4566], ["Ga", 0.8333, 0.5, 0.4566], ["Ga", 0.0, 0.8333, 0.4566], ["Ga", 1.0, 0.3333, 0.4566], ["N", 0.0, 0.5, 0.4421], ["N", 0.1667, 0.8333, 0.4421], ["N", 0.0, 0.0, 0.4421], ["N", 0.1667, 0.3333, 0.4421], ["N", 0.3333, 0.6667, 0.4421], ["N", 0.3333, 0.1667, 0.4421], ["N", 0.5, 0.5, 0.4421], ["N", 0.6667, 0.8333, 0.4421], ["N", 0.5, 0.0, 0.4421], ["N", 0.6667, 0.3333, 0.4421], ["N", 0.8333, 0.6667, 0.4421], ["N", 0.8333, 0.1667, 0.4421], ["Ga", 0.0, 0.5, 0.3981], ["Ga", 0.1667, 0.8333, 0.3981], ["Ga", 0.0, 0.0, 0.3981], ["Ga", 0.1667, 0.3333, 0.3981], ["Ga", 0.3333, 0.6667, 0.3981], ["Ga", 0.3333, 0.1667, 0.3981], ["Ga", 0.5, 0.5, 0.3981], ["Ga", 0.6667, 0.8333, 0.3981], ["Ga", 0.5, 0.0, 0.3981], ["Ga", 0.6667, 0.3333, 0.3981], ["Ga", 0.8333, 0.6667, 0.3981], ["Ga", 0.8333, 0.1667, 0.3981], ["N", 0.1667, 0.6667, 0.3836], ["N", 0.3333, 1.0, 0.3836], ["N", 0.1667, 0.1667, 0.3836], ["N", 0.3333, 0.5, 0.3836], ["N", 0.5, 0.8333, 0.3836], ["N", 0.5, 0.3333, 0.3836], ["N", 0.6667, 0.6667, 0.3836], ["N", 0.8333, 1.0, 0.3836], ["N", 0.6667, 0.1667, 0.3836], ["N", 0.8333, 0.5, 0.3836], ["N", 0.0, 0.8333, 0.3836], ["N", 1.0, 0.3333, 0.3836], ["H", 0.3333, 1.0, 0.3607], ["H", 0.1667, 0.1667, 0.3607], ["H", 0.3333, 0.5, 0.3607], ["H", 0.5, 0.8333, 0.3607], ["H", 0.6667, 0.6667, 0.3607], ["H", 0.6667, 0.1667, 0.3607], ["H", 0.8333, 0.5, 0.3607], ["H", 0.0, 0.8333, 0.3607], ["H", 1.0, 0.3333, 0.3607], ["Ga", 0.004, 0.5104, 0.9989], ["Ga", 0.1691, 0.8365, 0.0021], ["Ga", 0.9957, 0.0055, 0.0024], ["Ga", 0.1677, 0.336, 0.0008], ["Ga", 0.3321, 0.666, 0.9986], ["Ga", 0.3291, 0.1649, 0.0019], ["Ga", 0.5018, 0.5029, 1.0], ["Ga", 0.6678, 0.8422, 0.9998], ["Ga", 0.499, 0.0038, 0.9996], ["Ga", 0.6677, 0.3373, 0.9979], ["Ga", 0.8344, 0.672, 0.998], ["Ga", 0.8339, 0.1744, 0.0025], ["N", 0.1685, 0.6693, 0.015], ["N", 0.3332, 0.0018, 0.0162], ["N", 0.164, 0.1688, 0.0158], ["N", 0.3356, 0.501, 0.0147], ["N", 0.498, 0.8352, 0.0133], ["N", 0.5002, 0.3331, 0.0136], ["N", 0.6699, 0.6746, 0.0133], ["N", 0.8322, 0.0072, 0.0168], ["N", 0.6666, 0.172, 0.0141], ["N", 0.8338, 0.5056, 0.0135], ["N", 0.9989, 0.8378, 0.0136], ["N", 0.0019, 0.3416, 0.0139], ["Ga", 0.1671, 0.6663, 0.0585], ["Ga", 0.3336, 0.0001, 0.0591], ["Ga", 0.1665, 0.1672, 0.0591], ["Ga", 0.334, 0.5004, 0.0583], ["Ga", 0.4993, 0.8333, 0.0577], ["Ga", 0.5006, 0.3333, 0.058], ["Ga", 0.6677, 0.6682, 0.0578], ["Ga", 0.8328, 0.0006, 0.0597], ["Ga", 0.666, 0.1675, 0.0583], ["Ga", 0.8335, 0.5007, 0.0576], ["Ga", 0.9993, 0.8333, 0.0582], ["Ga", 0.0007, 0.3351, 0.0583], ["N", 0.0, 0.5, 0.0729], ["N", 0.1667, 0.8333, 0.0729], ["N", 0.0, 0.0, 0.0729], ["N", 0.1667, 0.3333, 0.0729], ["N", 0.3333, 0.6667, 0.0729], ["N", 0.3333, 0.1667, 0.0729], ["N", 0.5, 0.5, 0.0729], ["N", 0.6667, 0.8333, 0.0729], ["N", 0.5, 0.0, 0.0729], ["N", 0.6667, 0.3333, 0.0729], ["N", 0.8333, 0.6667, 0.0729], ["N", 0.8333, 0.1667, 0.0729], ["Ga", 0.0, 0.5, 0.117], ["Ga", 0.1667, 0.8333, 0.117], ["Ga", 0.0, 0.0, 0.117], ["Ga", 0.1667, 0.3333, 0.117], ["Ga", 0.3333, 0.6667, 0.117], ["Ga", 0.3333, 0.1667, 0.117], ["Ga", 0.5, 0.5, 0.117], ["Ga", 0.6667, 0.8333, 0.117], ["Ga", 0.5, 0.0, 0.117], ["Ga", 0.6667, 0.3333, 0.117], ["Ga", 0.8333, 0.6667, 0.117], ["Ga", 0.8333, 0.1667, 0.117], ["N", 0.1667, 0.6667, 0.1314], ["N", 0.3333, 1.0, 0.1314], ["N", 0.1667, 0.1667, 0.1314], ["N", 0.3333, 0.5, 0.1314], ["N", 0.5, 0.8333, 0.1314], ["N", 0.5, 0.3333, 0.1314], ["N", 0.6667, 0.6667, 0.1314], ["N", 0.8333, 1.0, 0.1314], ["N", 0.6667, 0.1667, 0.1314], ["N", 0.8333, 0.5, 0.1314], ["N", 0.0, 0.8333, 0.1314], ["N", 1.0, 0.3333, 0.1314], ["Ga", 0.1667, 0.6667, 0.1755], ["Ga", 0.3333, 1.0, 0.1755], ["Ga", 0.1667, 0.1667, 0.1755], ["Ga", 0.3333, 0.5, 0.1755], ["Ga", 0.5, 0.8333, 0.1755], ["Ga", 0.5, 0.3333, 0.1755], ["Ga", 0.6667, 0.6667, 0.1755], ["Ga", 0.8333, 1.0, 0.1755], ["Ga", 0.6667, 0.1667, 0.1755], ["Ga", 0.8333, 0.5, 0.1755], ["Ga", 0.0, 0.8333, 0.1755], ["Ga", 1.0, 0.3333, 0.1755], ["N", 0.0, 0.5, 0.19], ["N", 0.1667, 0.8333, 0.19], ["N", 0.0, 0.0, 0.19], ["N", 0.1667, 0.3333, 0.19], ["N", 0.3333, 0.6667, 0.19], ["N", 0.3333, 0.1667, 0.19], ["N", 0.5, 0.5, 0.19], ["N", 0.6667, 0.8333, 0.19], ["N", 0.5, 0.0, 0.19], ["N", 0.6667, 0.3333, 0.19], ["N", 0.8333, 0.6667, 0.19], ["N", 0.8333, 0.1667, 0.19], ["Ga", 0.0, 0.5, 0.234], ["Ga", 0.1667, 0.8333, 0.234], ["Ga", 0.0, 0.0, 0.234], ["Ga", 0.1667, 0.3333, 0.234], ["Ga", 0.3333, 0.6667, 0.234], ["Ga", 0.3333, 0.1667, 0.234], ["Ga", 0.5, 0.5, 0.234], ["Ga", 0.6667, 0.8333, 0.234], ["Ga", 0.5, 0.0, 0.234], ["Ga", 0.6667, 0.3333, 0.234], ["Ga", 0.8333, 0.6667, 0.234], ["Ga", 0.8333, 0.1667, 0.234], ["N", 0.1667, 0.6667, 0.2485], ["N", 0.3333, 1.0, 0.2485], ["N", 0.1667, 0.1667, 0.2485], ["N", 0.3333, 0.5, 0.2485], ["N", 0.5, 0.8333, 0.2485], ["N", 0.5, 0.3333, 0.2485], ["N", 0.6667, 0.6667, 0.2485], ["N", 0.8333, 1.0, 0.2485], ["N", 0.6667, 0.1667, 0.2485], ["N", 0.8333, 0.5, 0.2485], ["N", 0.0, 0.8333, 0.2485], ["N", 1.0, 0.3333, 0.2485], ["H", 0.3333, 1.0, 0.2714], ["H", 0.1667, 0.1667, 0.2714], ["H", 0.3333, 0.5, 0.2714], ["H", 0.5, 0.8333, 0.2714], ["H", 0.6667, 0.6667, 0.2714], ["H", 0.6667, 0.1667, 0.2714], ["H", 0.8333, 0.5, 0.2714], ["H", 0.0, 0.8333, 0.2714], ["H", 1.0, 0.3333, 0.2714], ["O", 0.7085, 0.9137, 0.961], ["O", 0.8542, 0.9137, 0.791], ["O", 0.223, 0.8592, 0.7369], ["Hf", 0.035, 0.837, 0.7046], ["B", 0.3829, 0.2779, 0.9072], ["Hf", 0.0245, 0.7227, 0.9282], ["O", 0.9635, 0.3827, 0.7225], ["O", 0.4724, 0.8544, 0.7342], ["Hf", 0.5747, 0.4254, 0.8158], ["O", 0.0122, 0.1542, 0.7234], ["O", 0.2432, 0.8137, 0.9076], ["O", 0.3391, 0.5844, 0.8928], ["Hf", 0.613, 0.9978, 0.7647], ["Hf", 0.1288, 0.4693, 0.8149], ["O", 0.1209, 0.075, 0.7831], ["O", 0.6488, 0.1914, 0.7339], ["O", 0.6915, 0.3223, 0.6723], ["Hf", 0.9557, 0.2406, 0.8711], ["O", 0.4833, 0.1472, 0.8402], ["O", 0.7975, 0.8571, 0.9015], ["O", 0.1369, 0.0171, 0.726], ["O", 0.0744, 0.9318, 0.9228], ["O", 0.6078, 0.6189, 0.8285], ["O", 0.3514, 0.4916, 0.7737], ["Hf", 0.8987, 0.5585, 0.8589], ["O", 0.5909, 0.7913, 0.781], ["O", 0.0241, 0.1302, 0.8971], ["B", 0.6756, 0.7551, 0.8906], ["Hf", 0.8608, 0.4703, 0.7002], ["Hf", 0.272, 0.0386, 0.7621], ["O", 0.4896, 0.524, 0.6685], ["O", 0.8141, 0.1213, 0.673], ["O", 0.8332, 0.6336, 0.6738], ["Hf", 0.8646, 0.3525, 0.9325], ["O", 0.8371, 0.1664, 0.9579], ["O", 0.2795, 0.1252, 0.9619], ["Hf", 0.1421, 0.1493, 0.9342], ["Hf", 0.2048, 0.1947, 0.7008], ["Hf", 0.3229, 0.8126, 0.7028], ["O", 0.8099, 0.1592, 0.7779], ["O", 0.7022, 0.3597, 0.956], ["O", 0.5384, 0.505, 0.96], ["Hf", 0.4405, 0.5654, 0.858], ["O", 0.9674, 0.7708, 0.7679], ["B", 0.8296, 0.0327, 0.9577], ["O", 0.9902, 0.468, 0.7839], ["O", 0.7693, 0.2398, 0.8916], ["O", 0.8383, 0.5073, 0.7442], ["O", 0.1647, 0.3165, 0.9596], ["O", 0.6329, 0.5406, 0.775], ["O", 0.3532, 0.187, 0.6736], ["O", 0.1734, 0.8273, 0.9609], ["O", 0.0314, 0.6579, 0.7131], ["Hf", 0.1446, 0.4542, 0.7009], ["O", 0.1315, 0.3187, 0.8467], ["O", 0.4499, 0.0327, 0.7746], ["O", 0.987, 0.4407, 0.8491], ["Hf", 0.9615, 0.1136, 0.767], ["O", 0.9597, 0.0382, 0.9613], ["O", 0.6924, 0.4187, 0.8546], ["O", 0.8347, 0.7909, 0.719], ["O", 0.4701, 0.003, 0.6796], ["O", 0.2983, 0.137, 0.9044], ["Hf", 0.2404, 0.4872, 0.9281], ["O", 0.0947, 0.2857, 0.7924], ["Hf", 0.0101, 0.8691, 0.8106], ["Hf", 0.7073, 0.8749, 0.8289], ["Hf", 0.5314, 0.212, 0.7015], ["Hf", 0.649, 0.6225, 0.6936], ["O", 0.8338, 0.0663, 0.8477], ["O", 0.8634, 0.8346, 0.8436], ["O", 0.7625, 0.965, 0.7403], ["O", 0.3163, 0.6286, 0.9589], ["O", 0.117, 0.0437, 0.8429], ["Hf", 0.2177, 0.2272, 0.82], ["Hf", 0.4525, 0.4167, 0.7491], ["O", 0.6221, 0.6159, 0.8979], ["O", 0.2965, 0.6519, 0.6751], ["O", 0.1479, 0.3073, 0.6713], ["O", 0.3336, 0.8449, 0.8568], ["Hf", 0.7968, 0.3345, 0.7668], ["O", 0.6015, 0.4265, 0.7126], ["O", 0.5267, 0.3305, 0.9059], ["O", 0.5832, 0.9626, 0.8127], ["O", 0.2299, 0.6801, 0.7876], ["O", 0.4517, 0.0179, 0.8957], ["O", 0.9661, 0.6738, 0.8231], ["O", 0.6966, 0.819, 0.6734], ["O", 0.3159, 0.3475, 0.915], ["Hf", 0.3243, 0.994, 0.9354], ["O", 0.3257, 0.5873, 0.8282], ["O", 0.0067, 0.5216, 0.9566], ["O", 0.6811, 0.3396, 0.7973], ["O", 0.6016, 0.7837, 0.8685], ["O", 0.0086, 0.4789, 0.6704], ["Hf", 0.5884, 0.2228, 0.8771], ["O", 0.2347, 0.6185, 0.7308], ["Hf", 0.3832, 0.6734, 0.765], ["Hf", 0.4048, 0.9658, 0.8203], ["Hf", 0.0572, 0.65, 0.7595], ["O", 0.0379, 0.378, 0.9102], ["O", 0.5572, 0.6363, 0.7317], ["Hf", 0.8396, 0.9952, 0.698], ["O", 0.8571, 0.5142, 0.9089], ["O", 0.2186, 0.9275, 0.8027], ["O", 0.3923, 0.2814, 0.7891], ["O", 0.8475, 0.672, 0.9549], ["O", 0.9872, 0.7445, 0.8833], ["O", 0.3829, 0.2072, 0.732], ["O", 0.2819, 0.3803, 0.7205], ["B", 0.3425, 0.8848, 0.8854], ["Hf", 0.7341, 0.7431, 0.7606], ["O", 0.3985, 0.3657, 0.8447], ["Hf", 0.6723, 0.5178, 0.9317], ["Hf", 0.9802, 0.9333, 0.8806], ["O", 0.1796, 0.8498, 0.6738], ["O", 0.4794, 0.0283, 0.9601], ["O", 0.0108, 0.9923, 0.6751]]}, "definitions": "The barrier for holes is the channel's valence edge less the insulator's, and that for electrons is the insulator's conduction edge less the channel's. By our own rule, the glass's valence edge passes over one filled level for every 20 anions, which in oxides usually puts it 0.2 to 0.7 eV under the highest, and with nitrogen can put it further. Its conduction edge passes over up to as many empty levels that are spread over fewer than ten atoms.", "run_times": ["r²SCAN and HSE06 on the channel's crystal (4 atoms): 11 s on 16 vCPUs (Intel Xeon).", "melt, quench and vibrations of the glass with PET-MAD, 6 runs (103 atoms): 1,745 to 2,161 s each on 4 vCPUs (AMD EPYC).", "r²SCAN relaxation of the glass in the DFT code, 6 runs (103 atoms): 133 to 695 s each on 16 vCPUs (AMD EPYC, Intel Xeon).", "levels of the glass in the DFT code, once with HSE06 and twice with dielectric-dependent PBE0, 6 runs (103 atoms): 471 to 980 s each on 16 vCPUs (AMD EPYC).", "melt and quench of the insulator on the channel with PET-MAD, 10 runs (286 atoms): 1,378 to 2,727 s each on 16 vCPUs (AMD EPYC, Intel Xeon).", "r²SCAN relaxation of the stack in the DFT code, 10 runs (376 atoms): 336 to 963 s each on 16 vCPUs (AMD EPYC, Intel Xeon)."]}